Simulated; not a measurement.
{"formula": "BaSr2Al2Sb4", "space_group": "C2/m", "property": "band gap", "method": {"name": "HSE06, without phonons or spin–orbit coupling, but for the values that name the coupling", "program": "dft", "known_error": "In our tests HSE06 closed several narrow gaps, of up to 0.3 eV, and an optical one of 0.75 eV. A zero can also be false where the real crystal has a lower symmetry."}, "caution": "The crystal's structure or ground state is in some doubt; see the notes after the results.", "structure": {"cell": {"a": 17.172, "b": 4.462, "c": 8.196, "beta": 110.37}, "sites": [["Ba", "2a", 0, 0, 0], ["Sr", "4i", 0.1249, 0, 0.5426], ["Al", "4i", 0.3268, 0, 0.0186], ["Sb", "4i", 0.2176, 0, 0.2017], ["Sb", "4i", 0.4711, 0, 0.2857]], "relaxed_in": "r²SCAN+rVV10", "starting_structure": "a calculated one from the Alexandria database"}, "values": {"band_gap_eV": 0.0, "band_gap_with_spin_orbit_eV": 0.0}, "ground_state": {"method": "r²SCAN+rVV10", "program": "dft", "energy_above_hull_meV_per_atom": 82, "band_gap_eV": 0.0, "band_gap_with_spin_orbit_eV": 0.0, "magnetic_order": "none"}, "notes_on_the_results": {"notes": ["The valence and conduction bands overlap, by at least 0.09 eV.", "When HSE06 is made self-consistent with spin–orbit coupling, any gap is still under 0.05 eV.", "The remaining notes are on the crystal's structure and ground state.", "The ground state's bands, in r²SCAN+rVV10, touch or overlap only slightly, and that functional can close a real gap."]}, "run_times": {"this_property": ["HSE06 single point with band energies (9 atoms, 72 k-points, bands at 5 k-points): 34 s on 16 vCPUs (Intel Xeon).", "HSE06+SOC single point with band energies (9 atoms, 72 k-points, bands at 2 k-points): 2.1 min on 32 vCPUs (AMD EPYC).", "Together these used 75 vCPU-minutes."]}}